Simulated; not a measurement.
{"title": "A matched pair for the selective deposition of Ru: Ru(EtCp)₂, with BuSH as the inhibitor, on Ru(0001) and on H-terminated Si₃N₄", "precursor": "Ru(EtCp)₂ [bis(ethylcyclopentadienyl)ruthenium]", "inhibitor": "BuSH [butanethiol]", "co-reactant": "H₂ [hydrogen]", "series": ["Selective deposition: Ru(EtCp)₂ [bis(ethylcyclopentadienyl)ruthenium], after BuSH [butanethiol], on two surfaces. The first is bare Ru(0001), and the second is each member in turn"], "method": "Plane-wave PAW DFT, on periodic slabs. Learned potentials quenched any glass and proposed the poses and paths, and r²SCAN+rVV10 refined the lowest, so it gives the structures, bond lengths and charges. The other functionals' energies are single points on those structures, with hybrids only where the slab has a gap. A lower pose or path may exist, and only a few sorts of first reaction were searched. On a layer those were up to three sorts at what is left of the surface, and one attack on the inhibitor.", "known_errors": "Such calculations failed our test of whether they predict a measured selectivity. A kinetic rule, which we fixed beforehand, turned their energies into a call of growth on one surface, on the other, or with no selectivity. It was right for 22 of 50 published cases (44%), where always saying “no selectivity” is right for 25. Of the 25 selective cases it got 6 and had 3 backwards, and it called 9 of the other 25 selective. Where all the functionals agreed it was right for 19 of 38. On 24 further cases it got 11, as does that same guess. This tests the slabs, the energies and that rule together, and says nothing of any one energy's accuracy. The simpler comparisons of rates that are given here weren't tested themselves, and neither they nor the methods' agreement should be read as a forecast of whether or where a film grows. Each surface is one small, ideal patch, which is taken to stay as it is. A rate is that of the most reactive site that was found, however scarce, so a face with few such sites can seem as reactive as one with many. Steps, grain boundaries, dirt, later reactions, the precursor's decomposition in the gas and the growth of nuclei are left out, so a ratio of first steps' rates isn't a film's selectivity. This method's transition states missed our check against measurements: r²SCAN+rVV10 put 18 of 19, mostly of small molecules on silicon and metals, lower against the gas than experiments do, and was off by 0.38 eV on average (76% of their mean size, or 3.7 decades in a rate at 250 °C), and rev-vdW-DF2 by 0.30 eV (59%). A second check judged r²SCAN+rVV10's mean errors by pass marks that we fixed beforehand. Its measurements are mostly of small molecules, and its desorptions mostly of weakly bound ones, near 200 K. The 55 free-energy barriers to desorption from metals were 22% off, mostly too high, which passes, but is no better than guessing one value for all (rev-vdW-DF2 was 30% off, mostly too low, and misses). Without Au and Ag r²SCAN+rVV10's error is 32%, which would miss. The 31 on bare oxides and graphite were 18% off, which passes (rev-vdW-DF2 was 29% off, and misses). The 20 prefactors of desorption were 1.5 decades off, mostly too high, which only just passes, but is no better than guessing one value for all. The 16 free-energy barriers to a first reaction on metals were 26% off, mostly too low, which misses (rev-vdW-DF2 was 26% off, mostly too low, and misses). The 14 free-energy barriers to a layer's decomposition on metals were 51% off, mostly too high, which misses, and is no better than guessing one value for all (rev-vdW-DF2 was 50% off, and misses). The worst was four times too high, in a perfect layer that left its fragments no free site, and 3 more layers gave no value. The 10 chances that a precursor reacts at a collision were 4.2 decades off, too high in 8, which misses, and is no better than guessing one value for all (rev-vdW-DF2 was 4.0 decades off, too high in 8, and misses). About half of those references are our estimates from the dose that saturates a face, whereas the calculation is for its best site. The 12 chances that H₂ or CH₄ reacts at a collision with a metal were 1.6 decades off, too high in 12, which passes (rev-vdW-DF2 was 1.0 decades off, too high in 10, and passes). The 43 full layers' densities were 27% off, which misses. On metals the outcome was right for 42 of 43 molecules that react on heating, and 18 of 27 that leave whole, which misses. Another 5 of its slowest cases hadn't ended. No rate was checked for a precursor of Mo, Ru or Hf, on a native oxide, or for any precursor on a layer.", "definitions": "Energies are electronic ones, in eV, with no zero-point term. A binding energy, a top and a reaction energy count from the surface and the molecule apart, and are negative where they lie lower. A reaction's top is its highest saddle, or what stands in for one, and its products may lie higher still. Its barrier is that top above the whole molecule's bound state, as it's given. No barrier was searched between that state and the gas or a path's start, so the desorption barrier is taken as the binding's size. A reaction's values are those of the site where its path was followed, and its product may lie lower at another. A table of the fastest reaction's rates takes each method's own fastest at each temperature. But on a layer each reaction's way in from the gas was followed too, and gives the top where it's the harder step. A layer's loss counts from the intact layer, with any co-reactant apart. It's that of one of the better-held molecules, so a weaker one may go sooner, and the last ones later. A method that has no value for it is given r²SCAN+rVV10's in the fates. Those and the uptakes are a freshly dosed layer's, before any co-reactant. A star marks what is bound to the surface, and ·H a molecule or ligand that has taken up a hydrogen.", "rates": {"about": "Rates are by transition-state theory, from each named method's energies on r²SCAN+rVV10's structures, with a value for each temperature. The spread is the range of the methods' logarithms. rev-vdW-DF2 and optB88-vdW are close kin, so their agreement shows little. Gases are ideal, with their translation, rigid rotation, symmetry number and spin. Calculated vibrations are r²SCAN+rVV10's harmonic ones, of the whole molecule and of the surface's light atoms that it engages. A small imaginary one counts as real, and any under 50 cm⁻¹ is raised to that. Estimated vibrations come from a rule of ours, which turns a gas's rigid motions into soft vibrations and is fitted to calculated ones, so their prefactors are only typical ones. On 919 calculated states, most of them outside that fit, it misses the free energy's thermal part by 12% on average (about 13-fold in a rate at 280 °C), and by far more with bulky ligands, so it's shifted to match a like calculated state where there is one. For a bulky precursor that is bonded or reacting on an insulator's layer, that shift instead comes from fits of ours to how tightly its structure is held, made on about 4,000 calculated states. With each face left out in turn, they miss those states' thermal part by 5% on average (about threefold in a rate at 250 °C). They're less sure in the most crowded states, and at a top that is no saddle. On a conductor's layer the same fits are used, and are less sure, since they were made on insulators. They're corrected there by half of their mean miss on the clean face, for that precursor or else for others. Every site is taken to cover 0.2 nm², to match the calculated one, to ignore its neighbours and to trap each molecule that strikes it while it's empty. Desorption follows from that by detailed balance. “At once” marks a constant over kT/h, about 10¹³ s⁻¹, where this theory fails and no spread is given. A reaction's rate is how fast an unreacted site is converted for good, if that were its only reaction. A product can fall back until its by-product leaves, or until a further step uses it up, which is assumed to take a second. Only the time that a site spends unreacted is counted, so a rate can exceed that step's. A layer's group that leaves as a molecule counts as lost only once it's in the gas. An H atom that splits off an arriving molecule on a metal is assumed not to return. The rate includes the wait for a molecule, so it can't exceed the collisions, and methods that all reach that limit may still differ on the barrier. Tunnelling, other conformers and a weakly bound molecule's free gliding are left out, so the spread isn't the whole error. These are single steps on an ideal face, and not rates of growth.", "celsius": [150, 250, 350], "pressures_Pa": {"precursor": 10, "inhibitor": 100, "co-reactant": 100}}, "surfaces": {"Ru(0001)": {"is": "bare Ru(0001)", "work_function_eV": {"r²SCAN+rVV10": 5.15}}, "H-terminated Si₃N₄": {"is": "β-Si₃N₄(0001) with 6.0 Si–H and 6.0 NH per nm²", "note": "The crystal's own narrow channels run straight through the slab, to its held back.", "slab's_band_edges_from_the_vacuum_eV": {"r²SCAN+rVV10": {"highest_filled": -5.17, "lowest_empty": -0.59}, "HSE06-D3(BJ)": {"highest_filled": -5.73, "lowest_empty": -0.74}}}}, "precursor_on_the_clean_surfaces": {"Ru(0001)": {"cell": "1.01 nm², 64 atoms before the gas, 3×3 k-points and 510 eV", "doubts": ["Some of these results are doubtful; see the notes after them."], "whole_molecule": {"held_by": "3 bonds between its Ru and the face's Ru and 5 bonds between its C and the face's Ru", "shortest_distances_Å": {"its Ru to the face's Ru": 2.56, "its C to the face's Ru": 2.14}, "its_most_stretched_bond": "Ru–C, by 114%", "bader_charge_of_the_bound_molecule_e": -0.38, "binding_energy_eV": {"r²SCAN+rVV10": -3.15, "rev-vdW-DF2": -2.7, "optB88-vdW": -2.62, "spread": "0.53 eV (17%)"}, "vibrations": "calculated", "desorption": {"log10_prefactor_per_second_at_250_C": 18.1, "log10_rate_constant_per_second": {"r²SCAN+rVV10": [-20.3, -13.0, -8.0], "rev-vdW-DF2": [-15.0, -8.6, -4.3], "optB88-vdW": [-14.0, -7.9, -3.7], "spread": [6.3, 5.1, 4.3]}}}, "fastest_reaction_by_r²SCAN+rVV10_at_250_C": {"equation": "Ru(EtCp)₂ → C₁₄H₁₇Ru* + H*, by C–H scission", "doubts": ["Its top is the highest structure on the lowest way through all that DFT's search calculated, and may be no true saddle.", "Some of these results are doubtful; see the notes after them."], "sort": "scission of one of its C–H bonds", "lengths_at_its_top_Å": {"C–H, parting": 1.44}, "bader_charge_of_the_gas's_atoms_at_its_end_e": -0.59, "reaction_energy_eV": {"r²SCAN+rVV10": -3.94, "rev-vdW-DF2": -3.44, "optB88-vdW": -3.31, "spread": "0.63 eV (16%)"}, "vibrations": "calculated", "log10_prefactor_per_second_at_250_C": 13.0, "notes_on_the_results": {"doubts": ["An approximate top stands in for its transition state, so its rate is rough.", "On its path the molecule comes near its periodic image, so the values include that contact."]}}, "other_reactions": [{"equation": "Ru(EtCp)₂ → Ru(EtCp)* + EtCp*", "no_result": "DFT followed it, but its top, its product or its rate was unsound, so its values are left out. As calculated it wasn't clearly faster than those that are given, though it might be."}], "notes_on_the_results": {"doubts": ["The bound molecule comes within 2.3 Å of its periodic image, so its energy includes that contact.", "The bound molecule has a bond far longer than in the gas (Ru–C, by 114%), so it's only loosely called whole. Its binding, and the barriers that count from it, are those of a molecule that has already opened or partly come apart."]}}, "H-terminated Si₃N₄": {"cell": "1.50 nm², 141 atoms before the gas, 1×1 k-points and 510 eV", "whole_molecule": {"held_by": "no bond or hydrogen bond, going by distances", "shortest_distances_Å": {"its C to the face's H": 2.45}, "bader_charge_of_the_bound_molecule_e": -0.01, "binding_energy_eV": {"r²SCAN+rVV10": -0.75, "rev-vdW-DF2": -0.68, "optB88-vdW": -0.93, "HSE06-D3(BJ)": -0.93, "ωB97M-V": -0.89, "spread": "0.25 eV (33%)"}, "vibrations": "calculated", "desorption": {"log10_prefactor_per_second_at_250_C": 17.4, "log10_rate_constant_per_second": {"r²SCAN+rVV10": [9.7, 11.2, 12.2], "rev-vdW-DF2": [10.5, 11.8, 12.7], "optB88-vdW": [7.5, 9.4, 10.7], "HSE06-D3(BJ)": [7.5, 9.4, 10.7], "ωB97M-V": [8.0, 9.9, 11.0], "spread": [3.0, 2.4, 2.0]}}}, "fastest_reaction_by_r²SCAN+rVV10_at_250_C": {"equation": "Si–H* + Ru(EtCp)₂ → Si–Ru(EtCp)* + EtCpH", "sort": "exchange of its EtCp with the face's Si–H", "lengths_at_its_top_Å": {"Si–H, parting": 2.8, "H–C, forming": 1.46, "Ru–Si, forming": 2.4}, "reaction_energy_with_the_by_product_in_the_gas_eV": {"r²SCAN+rVV10": 1.99, "rev-vdW-DF2": 1.88, "optB88-vdW": 1.71, "HSE06-D3(BJ)": 1.8, "ωB97M-V": 1.99, "spread": "0.28 eV (14%)"}, "desorption_barrier_of_the_by_product_eV": {"r²SCAN+rVV10": 0.53, "rev-vdW-DF2": 0.46, "optB88-vdW": 0.57, "HSE06-D3(BJ)": 0.5, "ωB97M-V": 0.44, "spread": "0.13 eV (25%)"}, "vibrations": "calculated", "log10_prefactor_per_second_at_250_C": 12.6}, "other_reactions": [{"equation": "N–H* + Ru(EtCp)₂ → N–Ru(EtCp)* + EtCpH", "r²SCAN+rVV10": {"reaction_energy_with_the_by_product_in_the_gas_eV": 1.54}}]}}, "inhibitor_on_the_clean_surfaces": {"Ru(0001)": {"cell": "1.01 nm², 64 atoms before the gas, 3×3 k-points and 510 eV", "whole_molecule": {"held_by": "2 bonds between its S and the face's Ru", "shortest_distances_Å": {"its S to the face's Ru": 2.3}, "bader_charge_of_the_bound_molecule_e": -0.01, "binding_energy_eV": {"r²SCAN+rVV10": -2.08, "rev-vdW-DF2": -1.77, "optB88-vdW": -1.71, "spread": "0.37 eV (18%)"}, "vibrations": "calculated", "desorption": {"log10_prefactor_per_second_at_250_C": 18.3, "log10_rate_constant_per_second": {"r²SCAN+rVV10": [-5.8, -1.2, 1.9], "rev-vdW-DF2": [-2.1, 1.8, 4.5], "optB88-vdW": [-1.4, 2.4, 4.9], "spread": [4.4, 3.6, 3.0]}}}, "fastest_reaction_by_r²SCAN+rVV10_at_250_C": {"equation": "BuSH → SBu* + H*, by S–H scission", "sort": "scission of its S–H bond", "lengths_at_its_top_Å": {"S–H, parting": 1.4}, "bader_charge_of_the_gas's_atoms_at_its_end_e": -0.54, "reaction_energy_eV": {"r²SCAN+rVV10": -3.55, "rev-vdW-DF2": -3.14, "optB88-vdW": -3.02, "spread": "0.53 eV (15%)"}, "vibrations": "calculated", "log10_prefactor_per_second_at_250_C": 12.3}, "other_reactions": [{"equation": "BuSH → C₄H₉S* + H*, by C–H scission", "doubts": ["Some of these results are doubtful; see the notes after them."], "r²SCAN+rVV10": {"reaction_energy_eV": -2.51}, "notes_on_the_results": {"doubts": ["Its reaction energy is that of a lower form of the product, to which no way was calculated."]}}]}, "H-terminated Si₃N₄": {"cell": "1.50 nm², 141 atoms before the gas, 1×1 k-points and 510 eV", "whole_molecule": {"held_by": "1 hydrogen bond between its S and the face's H", "shortest_distances_Å": {"its S to the face's H": 2.64}, "bader_charge_of_the_bound_molecule_e": 0.01, "binding_energy_eV": {"r²SCAN+rVV10": -0.56, "rev-vdW-DF2": -0.53, "optB88-vdW": -0.68, "HSE06-D3(BJ)": -0.67, "ωB97M-V": -0.63, "spread": "0.15 eV (27%)"}, "vibrations": "calculated", "desorption": {"log10_prefactor_per_second_at_250_C": 16.7, "log10_rate_constant_per_second": {"r²SCAN+rVV10": [11.3, 12.4, 13.0], "rev-vdW-DF2": [11.7, 12.6, "at once"], "optB88-vdW": [9.9, 11.2, 12.1], "HSE06-D3(BJ)": [9.9, 11.2, 12.1], "ωB97M-V": [10.4, 11.7, 12.4], "spread": [1.8, 1.4, null]}}}, "fastest_reaction_by_r²SCAN+rVV10_at_250_C": {"equation": "Si–H* + BuSH → Si–SBu* + H₂", "sort": "coupling of its S–H with the face's Si–H, which frees H₂", "lengths_at_its_top_Å": {"Si–H, parting": 1.71, "S–H, parting": 1.74, "H–H, forming": 0.93, "S–Si, forming": 2.59}, "reaction_energy_with_the_by_product_in_the_gas_eV": {"r²SCAN+rVV10": -0.69, "rev-vdW-DF2": -0.67, "optB88-vdW": -0.77, "HSE06-D3(BJ)": -0.76, "ωB97M-V": -0.69, "spread": "0.10 eV (14%)"}, "desorption_barrier_of_the_by_product_eV": {"r²SCAN+rVV10": 0.06, "rev-vdW-DF2": 0.07, "optB88-vdW": 0.09, "HSE06-D3(BJ)": 0.08, "ωB97M-V": 0.08, "spread": "0.03 eV"}, "vibrations": "calculated", "log10_prefactor_per_second_at_250_C": 11.6}, "other_reactions": [{"equation": "BuSH → SBu* + H*, by S–H scission, opening one of the face's Si–N bonds", "r²SCAN+rVV10": {"reaction_energy_eV": 0.52}, "notes_on_the_results": {"doubts": ["At 250 °C its product mostly falls back.", "A path with a saddle 0.18 eV lower was passed over, for its poorer product or its other stages."]}}]}}, "inhibitor_layers": {"Ru(0001)": {"form": "a layer of C₄H₉S from BuSH, held by S–Ru bonds (BuSH → C₄H₉S* + ½ H₂)", "molecules_in_the_cell": 9, "molecules_per_nm2": 5.7, "height_Å": 7.7, "bonds_to_the_face": {"S–Ru": {"for_each_molecule": 2.8, "mean_Å": 2.37}}, "share_of_the_face_hidden_from_above": 0.99, "widest_opening_from_above_Å": 0.2, "widest_opening_with_one_missing_Å": 2.3, "energy_of_adding_the_first_eV": {"r²SCAN+rVV10": -2.93, "rev-vdW-DF2": -2.64, "optB88-vdW": -2.6, "spread": "0.33 eV (11%)"}, "loss_by_heat": {"equation": "C₄H₉S* → C₄H₉* + S*", "doubts": ["Some of these results are doubtful; see the notes after them."], "reaction_energy_eV": {"r²SCAN+rVV10": 0.16, "rev-vdW-DF2": 0.11, "optB88-vdW": 0.09, "spread": "0.07 eV (44%)"}, "vibrations": "calculated and estimated", "log10_rate_of_crossing_its_top_per_molecule_per_second": {"r²SCAN+rVV10": [4.7, 6.3, 7.4], "rev-vdW-DF2": [5.4, 6.8, 7.8], "optB88-vdW": [5.0, 6.5, 7.6], "spread": [0.7, 0.5, 0.4]}, "notes_on_the_results": {"doubts": ["By r²SCAN+rVV10 at 250 °C its product mostly falls back, so its rate of crossing is an upper limit on its decomposing by this path.", "In C₄H₉S* → C₄H₉* + S* nothing was followed to the gas. Its products were reached by no joined path, and may still lie far above their lowest places. So the molecule may decompose nearly as fast as it crosses that top.", "Its reaction energy is that of a lower form of the product, to which no way was calculated.", "The layer is crowded, in that its weakest molecule gains 1.0 eV less than a lone one in r²SCAN+rVV10. Any one molecule's loss can relieve that, so a fast loss may only thin the layer.", "Some states of C₄H₉S* → C₄H₈ + SH* were found at another of the layer's molecules than its first path, so the atoms that are listed for those may be a bystander's."]}}, "loss_by_H₂": {"equation": "C₄H₉S* + H₂ → BuSH + H*", "doubts": ["Some of these results are doubtful; see the notes after them."], "note": "In r²SCAN+rVV10 its top is crossed far faster than this, and the rate is set by the escape of what leaves.", "reaction_energy_with_the_by_product_adsorbed_eV": {"r²SCAN+rVV10": 0.46, "rev-vdW-DF2": 0.58, "optB88-vdW": 0.65, "spread": "0.19 eV (41%)"}, "reaction_energy_with_the_by_product_in_the_gas_eV": {"r²SCAN+rVV10": 1.57, "rev-vdW-DF2": 1.49, "optB88-vdW": 1.74, "spread": "0.25 eV (16%)"}, "vibrations": "calculated", "log10_rate_per_molecule_per_second": {"r²SCAN+rVV10": [-9.5, -5.2, -2.9], "rev-vdW-DF2": [-7.8, -4.5, -2.4], "optB88-vdW": [-10.8, -6.9, -4.3], "spread": [3.0, 2.4, 1.9]}, "notes_on_the_results": {"doubts": ["Another proposed path, which might be lower, came to nothing in DFT.", "A stretch of its way has no located saddle, and a higher one may lie there.", "Its saddle is very loose, or another motion's.", "This is of H₂'s binding. No bound state of the whole molecule was found.", "The layer is crowded, in that its weakest molecule gains 1.0 eV less than a lone one in r²SCAN+rVV10. Any one molecule's loss can relieve that, so a fast loss may only thin the layer."]}}}, "H-terminated Si₃N₄": {"no_layer": "No layer was built, since by r²SCAN+rVV10 the whole molecule leaves within a second even at 100 °C, and no reaction that was found would leave a lasting product within an hour at 1 kPa and up to 400 °C."}}, "precursor_on_a_full_layer": {"Ru(0001)": {"note": "These take the layer as given, though r²SCAN+rVV10 doesn't show it to stay at 150 or 250 or 350 °C.", "not_searched": ["The clean face's reaction Ru(EtCp)₂ → Ru(EtCp)* + EtCp* wasn't searched here."], "whole_molecule": {"held_by": "no bond or hydrogen bond, going by distances", "shortest_distances_Å": {"its H to an inhibitor's H": 2.16}, "height_of_its_Ru_above_the_undisturbed_layer's_highest_heavy_atom_Å": 3.6, "bader_charge_of_the_bound_molecule_e": 0.01, "binding_energy_eV": {"r²SCAN+rVV10": -0.57, "rev-vdW-DF2": -0.49, "optB88-vdW": -0.75, "spread": "0.26 eV (46%)"}, "vibrations": "estimated", "desorption": {"log10_rate_constant_per_second": {"r²SCAN+rVV10": [12.7, "at once", "at once"], "rev-vdW-DF2": ["at once", "at once", "at once"], "optB88-vdW": [10.7, 12.1, 13.1]}}}}}, "comparison": {"about": "These are calculated steps on ideal slabs, and no forecast of whether or where a film grows, even where the methods agree. A rule that we built on such steps called 22 of 50 published cases of selective deposition rightly (44%), where always saying “no selectivity” gets 25. What follows comes from the same states as the rates above. The precursor's uptake is how often an empty site gains it for at least a second. Where the bound molecule stays that long, every collision is assumed to count, less any that a calculated saddle before that state turns back. Otherwise it's the collisions times the chance of its likeliest reaction that leaves its central atom there. It has a range where a product can fall back or carry that atom off, or where the whole molecule, if it ignored its neighbours, would fill most sites but leaves within a second, as the further step that uses that state up takes a second or no time. Where r²SCAN+rVV10 has a by-product leave within that second, its calculated exit is the further step, and gives no range. By our own criterion the inhibitor stays where a lone molecule takes the layer's form within 100 s at 100 Pa, and then can't return to the gas within a second. A form that loses an H to a metal, or an acidic one to a bare metallic nitride's N or a metal's adsorbed O (whose hop to the metal is assumed), stays instead unless it's over 0.2 eV uphill in free energy, with that H adsorbed or gone as H₂ at 0.1 Pa, and always where we lack the H's energy. The layer is then taken to be complete, unless heat removes one of its molecules, or takes one over the top of a scission on a metal (other than a β hydrogen's), within a second, which may only thin it, and the precursor then has no rate. Nor has it where a form that wouldn't last crosses such a top, or loses one of two fragments other than H, sooner than it returns to the gas. Otherwise, where no form stays the surface is taken to be clean, though a few molecules may still break there, and where only another form does, whose layer wasn't calculated, the precursor has no rate. A layer is full by our own cut-off on what a further molecule gains, and a missing molecule's site is as it was before the inhibitor came. Further bonds, cross-links and reactions of a molecule's leftover ligands are left out, and only a few sorts of loss were searched. A form that has given off a by-product is assumed not to return, though on a hydroxylated oxide it might, by taking a neighbouring OH's proton.", "the_inhibitor's_fate": {"Ru(0001)": {"r²SCAN+rVV10": ["thins or decomposes", "thins or decomposes", "thins or decomposes"], "rev-vdW-DF2": ["thins or decomposes", "thins or decomposes", "thins or decomposes"], "optB88-vdW": ["thins or decomposes", "thins or decomposes", "thins or decomposes"]}, "H-terminated Si₃N₄": {"r²SCAN+rVV10": ["reacts too slowly to stay", "reacts too slowly to stay", "reacts too slowly to stay"], "rev-vdW-DF2": ["reacts too slowly to stay", "reacts too slowly to stay", "reacts too slowly to stay"], "optB88-vdW": ["reacts too slowly to stay", "reacts too slowly to stay", "reacts too slowly to stay"], "HSE06-D3(BJ)": ["reacts too slowly to stay", "reacts too slowly to stay", "reacts too slowly to stay"], "ωB97M-V": ["reacts too slowly to stay", "reacts too slowly to stay", "reacts too slowly to stay"]}}, "log10_of_the_precursor's_uptake_on_Ru(0001)_over_that_on_H-terminated Si₃N₄": {"without the inhibitor": {"r²SCAN+rVV10": [28.5, 24.0, 20.9], "rev-vdW-DF2": [28.0, 23.6, 20.6], "optB88-vdW": [25.2, 21.3, 18.6], "spread": [3.3, 2.7, 2.3]}}, "at_250_C": {"the inhibitor": "By r²SCAN+rVV10, on Ru(0001) the inhibitor thins or decomposes, and on H-terminated Si₃N₄ it reacts too slowly to stay. On Ru(0001) heat breaks up a better-held molecule of the layer in very roughly 10^-6 s (C₄H₉S* → C₄H₉* + S*, +0.2 eV), though its fragments may rejoin. What that leaves can differ from the calculated gap.", "without the inhibitor": "By r²SCAN+rVV10, on Ru(0001) the precursor binds by 3.2 eV and stays, and is assumed to be taken up at every collision, which is an upper limit, as any barrier on its way in is left out. On Ru(0001) its bound state already has a bond far longer than in the gas, and so is partly reacted. On H-terminated Si₃N₄ the precursor is taken up by reacting (Si–H* + Ru(EtCp)₂ → Si–Ru(EtCp)* + EtCpH), at under 10^-10 s⁻¹. Its calculated uptake is at least tenfold faster on Ru(0001) by all 3 methods."}}, "run_times": {"about": "Measured hours of all the calculations that this pair draws on, most of which other records share. A card is a GPU.", "programs": ["dft", "dft", "PET-MAD-S 1.6.0", "dft-python", "simple-dftd3 1.7"], "r²SCAN+rVV10": {"core_hours": 2725.84, "card_hours": 0.26}, "rev-vdW-DF2": {"core_hours": 226.56}, "optB88-vdW": {"core_hours": 272.76}, "HSE06-D3(BJ)": {"core_hours": 25.23}, "ωB97M-V": {"core_hours": 197.99, "card_hours": 0.01}, "searches, and other runs": {"core_hours": 933.5, "card_hours": 0.28}}}